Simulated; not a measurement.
{"formula": "Cs3Pb2Br9", "space_group": "P-3m1", "property": "relaxed structure and formation energy", "method": {"name": "r²SCAN+rVV10", "program": "dft"}, "notes": ["A learned potential took the relaxation's first steps, and DFT finished it. No distortion of lower symmetry was looked for, except any that an order of spins or orbitals brings, so the crystal may be unstable against one.", "The values with spin–orbit coupling rest on a further run, with no atom moved. All the others leave it out. In our tests on four compounds of Pb, formation energies lay 0.12 eV per atom below measured enthalpies on average without the coupling, and 0.03 below with it.", "The hull is built from a list of measured and predicted phases of these elements, in the same method. Most of those were relaxed by a learned potential and then loosely by DFT, which in a few left the potential's cell as it was.", "Without spin–orbit coupling, which lowers free atoms of Tl, Pb, Bi and Po, the cohesive energy is too high.", "A label such as Cs1 counts that element's sites, in the structure's order.", "The formation energy is relative to bcc Cs, fcc Pb and solid Br₂.", "Our list of phases has no other structure of this formula, so none was compared."], "caution": "Some of these results are doubtful; see the notes after them.", "values": {"formation_energy_eV_per_atom": -1.355, "energy_above_hull_meV_per_atom": 25, "cohesive_energy_eV_per_atom": 2.92, "band_gap_eV": 0.0, "states_at_fermi_level_per_eV_per_atom": 0.09, "unenhanced_sommerfeld_coefficient_mJ_per_K2_per_mol_of_atoms": 0.2, "density_g_per_cm3": 4.96, "volume_Å3_per_atom": 36.65, "magnetic_order": "none", "formation_energy_with_spin_orbit_eV_per_atom": -1.325, "band_gap_with_spin_orbit_eV": 0.0, "states_at_fermi_level_with_spin_orbit_per_eV_per_atom": 0.08, "dimensions_of_bonding": 3, "is_polar": false, "nearest_neighbours_Å": {"Pb–Br": 2.73, "Cs–Br": 3.86}, "neighbours": {"Cs1": "12 Br (6 at 3.92 and 6 at 3.95 Å) [CsBr₁₂ cuboctahedron]", "Cs2": "12 Br (3 at 3.86, 6 at 3.92 and 3 at 4.00 Å) [CsBr₁₂ cuboctahedron]", "Pb": "6 Br (3 at 2.73 and 3 at 2.91 Å) [PbBr₆ octahedron, angles 85 to 94°]", "Br1": "2 Pb at 2.91 Å (180° apart) and 4 Cs (2 at 3.92 and 2 at 4.00 Å)", "Br2": "1 Pb at 2.73 Å and 4 Cs (1 at 3.86, 2 at 3.92 and 1 at 3.95 Å)"}, "lowest_mixture_of_other_formulas": [{"formula": "CsPbBr3", "space_group": "Pnma", "share_of_atoms": 0.714, "formation_energy_eV_per_atom": -1.491, "structure_is_from": "the Materials Project"}, {"formula": "CsBr3", "space_group": "Pnma", "share_of_atoms": 0.286, "formation_energy_eV_per_atom": -1.102, "structure_is_from": "the Materials Project"}], "energy_above_that_mixture_meV_per_atom": 25}, "structure": {"cell": {"a": 7.831, "c": 9.661}, "sites": [["Cs", "1a", 0, 0, 0], ["Cs", "2d", "1/3", "2/3", 0.3413], ["Pb", "2d", "1/3", "2/3", 0.8112], ["Br", "3e", 0.5, 0, 0], ["Br", "6i", 0.1627, 0.8373, 0.6612]], "relaxed_in": "r²SCAN+rVV10", "before_relaxation": {"source": "a calculated one from the Alexandria database", "space_group": "P-3m1", "cell": {"a": 8.107, "c": 9.996}, "sites": [["Cs", "1a", 0, 0, 0], ["Cs", "2d", "1/3", "2/3", 0.3471], ["Pb", "2d", "1/3", "2/3", 0.8175], ["Br", "3e", 0.5, 0, 0], ["Br", "6i", 0.1675, 0.8325, 0.6674]]}}, "notes_on_the_results": {"notes": ["The states at the Fermi level are averaged over about 0.1 eV. Its bands overlap so little that this average may be what gives it most of them, so they and the Sommerfeld coefficient are only rough.", "Through its 6 Br, Pb shares corners with 3 Pb (Pb–Br–Pb 180°). That count leaves out Cs.", "The relaxed crystal is itself among the listed phases, one from Alexandria.", "No lower state came from starting with parallel or opposed spins.", "It has no gap, as the valence and conduction bands overlap, by at least 0.08 eV.", "With spin–orbit coupling it has no gap, as the valence and conduction bands overlap by at least 0.07 eV. Without it there is none, as they overlap by at least 0.08 eV. The two overlaps come from different k-points, so a change in them needn't all be the coupling's.", "Its bands, in r²SCAN+rVV10, touch or overlap only slightly, and that functional can close a real gap."], "on_the_method": {"known_error": "On compounds with a large volume per atom in our tests, it missed measured formation enthalpies by 0.06 eV per atom and volumes by 1.7% on average. Its competing phases and elements may have used any of our builds. Put on one zero, their energies agreed within 0.13 meV per atom in nine of ten, but about one magnetic run in fifty ended in another state."}}, "run_times": {"relaxation_and_ground_state": ["The learned potential PET-MAD, first guess at the structure, which DFT may not use (14 atoms): 13 s on 4 vCPUs (AMD EPYC).", "r²SCAN+rVV10 single point, 6 runs (14 atoms): from 9 s (36 k-points, light settings) to 28 s (36 k-points, spin-polarised, light settings) on 4 vCPUs (Intel Xeon), summing to 2.1 min.", "r²SCAN+rVV10 single point, 2 runs (28 atoms, 32 k-points, spin-polarised, light settings): 12 to 17 s each on 16 vCPUs.", "r²SCAN+rVV10 relaxation, 2 runs (14 atoms): 7 s (240 k-points, 2 steps) and 10 s (100 k-points, 6 steps) on 16 vCPUs (AMD EPYC).", "r²SCAN+rVV10 single point with band energies, 3 runs (14 atoms, 100 k-points): from 16 s (bands at 19 k-points) to 60 s (bands at 196 k-points) on 16 vCPUs (Intel Xeon), summing to 1.7 min.", "r²SCAN+rVV10 single point with density of states (14 atoms, 36 k-points, 288-point k-mesh for the density of states): 8 s on 16 vCPUs (AMD EPYC).", "r²SCAN+rVV10+SOC single point with density of states (14 atoms, 36 k-points, 288-point k-mesh for the density of states): 3.6 min on 16 vCPUs (Intel Xeon).", "r²SCAN+rVV10+SOC single point with band energies (14 atoms, 36 k-points, bands at 9 k-points): 8 s on 16 vCPUs (AMD EPYC).", "Together these used 1.8 vCPU-hours."]}}